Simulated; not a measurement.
{"formula": "Na3Ag3P2", "space_group": "R-3m", "property": "refractive index and optical absorption", "method": {"name": "r²SCAN by independent particles, moved to HSE06's gap, without excitons, local fields, phonons or spin–orbit coupling", "program": "dft", "known_error": "In our tests on 54 crystals with direct gaps over 1.2 eV, it missed the refractive index measured below the gap by 3% on average, while Abbe numbers were about a quarter too high, and absorption near the edge was often only half the measured."}, "notes": ["The onsets share the error of HSE06's gap. In our tests on 80 compounds of Cu or Ag, HSE06 missed the measured gap by 0.35 eV on average, and was usually too narrow.", "Coordinates of k are in the reciprocal axes of the conventional cell."], "values": {"refractive_index_at_long_wavelengths": 3.28, "electronic_permittivity": 10.8, "refractive_index_at_589_nm": 4.07, "refractive_index_at_589_nm_by_polarisation": {"across c": 4.45, "along c": 3.4}, "birefringence_at_long_wavelengths": 0.585, "birefringence_at_589_nm": 1.052, "abbe_number": null, "onset_of_direct_absorption_at_1_per_μm_eV": 1.09, "onset_above_band_gap_eV": 0.28, "onset_of_direct_absorption_at_10_per_μm_eV": 1.68, "direct_absorption_at_589_nm_per_μm": 35, "efficiency_of_an_ideal_solar_cell_0.5_μm_thick_by_direct_absorption_percent": 21.4}, "structure": {"cell": {"a": 5.594, "c": 19.662}, "sites": [["Na", "3a", 0, 0, 0], ["Na", "6c", 0, 0, 0.4051], ["Ag", "9d", 0.5, 0, 0.5], ["P", "6c", 0, 0, 0.2609]], "relaxed_in": "r²SCAN", "starting_structure": "a calculated one, made by putting other elements into a structure from the Materials Project or the Crystallography Open Database and relaxing it with the learned potential PET-OMat"}, "ground_state": {"method": "r²SCAN", "program": "dft", "energy_above_hull_meV_per_atom": 31, "magnetic_order": "none"}, "notes_on_the_results": {"notes": ["Every transition is moved up by 0.24 eV, which makes the least direct gap 1.09 eV, as in HSE06. The band gap in HSE06 is 0.81 eV, and without phonons nothing is absorbed between the two.", "The transition across r²SCAN's least direct gap, at a point near k = (0.01, 0, 0.81), is allowed: its Kane energy 2|p|²/m is 4.15 eV, as a mean over polarisations (6.2 across c and 0.00 along c). That is summed over the 2 transitions within about 0.03 eV of the lowest.", "Some polarisation reaches 1 per μm at 1.09 eV, and at 1.44 eV all of them do, a spread of 0.35 eV. By axis, it is first reached at 1.09 eV across c and 1.44 eV along c.", "Up to 8 eV, the mean ε₂, smoothed by 0.1 eV, has peaks of 14 at 2.2 eV, 13 at 3.6 eV and 4.7 at 6.0 eV.", "Light of 589 nm lies above the direct gap, so the index there is the real part of a complex one, which we haven't tested and which can change fast with the wavelength. The mean index doesn't rise from 656 nm to 486, where it is 4.03 and 3.08, so it has no Abbe number.", "Sunlight (AM1.5G) offers 53.6 mA/cm² above the band gap of 0.81 eV, of which a film 500 nm thick on a mirror, with no reflection at its front, absorbs 44.4 by direct transitions. With only the radiative loss of a perfect absorber with that gap, a film's efficiency would be 21.4%.", "The remaining notes are on the crystal's structure and ground state.", "At its size, the gap in r²SCAN is typically 20 to 40% too narrow, by our tests, and can be under half the real one."]}, "run_times": {"this_property": ["HSE06 single point with band energies (8 atoms, 108 k-points, bands at 4 k-points): 33 s on 16 vCPUs (Intel Xeon).", "r²SCAN single point with independent-particle optics (8 atoms, 196 k-points, 81 bands, k·p interpolation between the k-points): 49 s on 4 vCPUs (Intel Xeon).", "r²SCAN single point with independent-particle optics (8 atoms, 196 k-points, 1 k-point for the optics, 13 empty bands): 14 s on 4 vCPUs (Intel Xeon).", "Together these used 13 vCPU-minutes."]}}